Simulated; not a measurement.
{"material": "HfS₂ on GeBi₂Te₄", "family": "stacked monolayers of unlike semiconductors", "design": {"first": "GeBi2Te4", "second": "HfS2"}, "what": "The band offsets of one monolayer on another. The barrier for an electron is the second sheet's conduction edge less the first's, and for a hole the first's valence edge less the second's. Where a sheet's two faces are of different elements, the one named last faces the other sheet. A polar sheet's free structure may be given either way up. No sheet's stability was tested. Structures are Cartesian, in Å.", "method": "The programs are VASP 6.6.1 (our patched build r9) and our DFT code, both without spin polarisation. Each free sheet is relaxed in r²SCAN+rVV10 in VASP, within its structure type, after a rough relaxation in PBEsol. Its band edges against the vacuum are from HSE06 in VASP, plus a shift by spin–orbit coupling. Its r²SCAN edges, which are given for comparison, are also VASP's, without the coupling. For GeBi₂Te₄, the spin–orbit shift is the difference between HSE06's bands with and without the coupling, in our DFT code. That sheet's bands are then interpolated onto a finer k-mesh, with the help of r²SCAN's bands with the coupling, also from our DFT code. For HfS₂, the spin–orbit shift is from r²SCAN in VASP. A slightly strained common cell gives the spacing, the binding and the dipole that joining makes, which is added to the offsets. The stack is relaxed in r²SCAN+rVV10 in VASP, with no dipole correction. Its binding and dipole are from single points in r²SCAN+rVV10 in our DFT code, with a dipole correction and without spin–orbit coupling. The common cell stands for a twisted or incommensurate stack, on which the spacing and binding depend. The sheets' mixing of states and screening of each other are left out, as are excitons, and an alloy is one ordered cell. The check against measurements used only VASP, with spin–orbit shifts from r²SCAN, so the steps in our DFT code are untested against measurement.", "check_against_measurements": {"summary": "No barrier for electrons was scored against a measurement in this family. Five between dichalcogenides of Mo, W or Pt were missed by 0.07 eV on average (Baranowski 2017, Li 2021, Catanzaro 2023, Zhao 2024, Zhang 2025). The one that was found for another sheet, from MoS₂ into BN, is converted from two measurements for holes that disagree (Xing 2020, Huberich 2026), and the calculation is 1.3 eV under their mean. The barrier for holes failed its check, mostly through doubtful measurements that it missed by up to 2.8 eV, as from WSe₂ into SnS₂ (Zribi 2019). It was 0.4 to 0.5 eV too small into BN from three dichalcogenides (Ulstrup 2019, Sushko 2020, Magorrian 2022), and 0.4 too large from MoSe₂ into PbI₂ (Xiao 2020). From WS₂ into GaS it is 0.97 eV, against 0.58 for stoichiometric GaS and 0.92 for a sulphur-poor film (Lu 2021). The least change below is a guess from those misses. No binding energy was checked.", "properties": {"barrier for electrons": {"bar": "unchecked", "least_change_taken_as_resolved": "0.6 eV"}}, "failed": {"barrier for holes": "an error in a change of 1.12 eV, against a bar of 0.35 and 1.07 for predicting no change, mostly through three doubtful measurements among nine"}}, "caution": "Some of these results are doubtful; see the notes after them.", "first": {"name": "GeBi2Te4", "formula": "GeBi2Te4", "structure_type": "seven planes, like GeBi₂Te₄", "edges_against_the_facing_vacuum_eV": {"r2SCAN": {"valence": -5.325, "conduction": -4.1}, "HSE06": {"valence": -5.469, "conduction": -4.064}, "HSE06_with_spin_orbit_shift": {"valence": -5.32, "conduction": -4.788}}, "edges_in_this_cell's_zone": ["0.39 Å⁻¹ from Γ", "Γ"], "gap_eV": 0.532, "least_direct_gap_eV": 0.641, "vacuum_rise_from_far_to_facing_side_eV": -0.0, "before_relaxing": {"symbols": ["Ge", "Te", "Te", "Bi", "Bi", "Te", "Te"], "cell": [[4.359044, 0.0, 0.0], [-2.179522, 3.775043, 0.0], [0.0, 0.0, 25.003277]], "positions": [[0.0, -0.0, 12.501639], [0.0, 2.516695, 10.839221], [2.179522, 1.258348, 14.164056], [2.179522, 1.258348, 8.738239], [0.0, 2.516695, 16.265038], [0.0, -0.0, 7.0], [0.0, -0.0, 18.003277]]}, "relaxed": {"symbols": ["Ge", "Te", "Te", "Bi", "Bi", "Te", "Te"], "cell": [[4.322099, 0.0, 0.0], [-2.161049, 3.743047, 0.0], [0.0, 0.0, 25.002492]], "positions": [[0.0, 0.0, 12.501247], [0.0, 2.495365, 10.846058], [2.161049, 1.247682, 14.156435], [2.161049, 1.247682, 8.742916], [-0.0, 2.495365, 16.259577], [0.0, 0.0, 7.000001], [0.0, 0.0, 18.002493]]}}, "second": {"name": "HfS2", "formula": "HfS2", "structure_type": "octahedra, like CdI₂", "edges_against_the_facing_vacuum_eV": {"r2SCAN": {"valence": -6.692, "conduction": -5.065}, "HSE06": {"valence": -6.999, "conduction": -4.911}, "HSE06_with_spin_orbit_shift": {"valence": -6.925, "conduction": -4.918}}, "edges_in_this_cell's_zone": ["Γ", "M"], "gap_eV": 2.007, "least_direct_gap_eV": 2.883, "vacuum_rise_from_far_to_facing_side_eV": 0.0, "before_relaxing": {"symbols": ["S", "Hf", "S"], "cell": [[3.6465, 0.0, 0.0], [-1.82325, 3.157962, 0.0], [0.0, 0.0, 16.877623]], "positions": [[-0.0, 2.105308, 7.0], [0.0, 0.0, 8.438812], [1.82325, 1.052654, 9.877623]]}, "relaxed": {"symbols": ["S", "Hf", "S"], "cell": [[3.628752, 0.0, 0.0], [-1.814376, 3.142591, 0.0], [0.0, 0.0, 16.875097]], "positions": [[-0.0, 2.095061, 7.0], [-0.0, 0.0, 8.437548], [1.814376, 1.04753, 9.875097]]}}, "alignment": "type I, with both carriers lowest in GeBi₂Te₄", "barriers_from_first_into_second_eV": {"electron": 0.013, "hole": 1.462}, "stack": {"principal_strains": [[-0.0151, -0.0151], [0.0159, 0.0159]], "spacing_A": 3.482, "rigid_binding_meV_per_A2": 13.61, "rise_of_second_sheet_by_the_dipole_eV": 0.143, "before_relaxing": {"symbols": ["Ge", "Te", "Te", "Bi", "Bi", "Te", "Te", "Ge", "Te", "Te", "Bi", "Bi", "Te", "Te", "Ge", "Te", "Te", "Bi", "Bi", "Te", "Te", "S", "Hf", "S", "S", "Hf", "S", "S", "Hf", "S", "S", "Hf", "S"], "cell": [[7.372685, 0.0, 0.0], [-3.686342, 6.384933, 0.0], [0.0, 0.0, 31.369589]], "positions": [[-0.0, 4.256622, 12.501246], [2.457562, 4.256622, 10.846057], [1.22878, 2.128312, 14.156434], [1.22878, 2.128312, 8.742915], [2.457562, 4.256622, 16.259576], [-0.0, 4.256622, 7.0], [-0.0, 4.256622, 18.002492], [0.0, 0.0, 12.501246], [2.457562, 0.0, 10.846057], [-2.457562, 4.256623, 14.156434], [-2.457562, 4.256623, 8.742915], [2.457562, 0.0, 16.259576], [0.0, 0.0, 7.0], [0.0, 0.0, 18.002492], [3.686342, 2.128311, 12.501246], [-1.22878, 2.128311, 10.846057], [4.915123, 1e-06, 14.156434], [4.915123, 1e-06, 8.742915], [-1.22878, 2.128311, 16.259576], [3.686342, 2.128311, 7.0], [3.686342, 2.128311, 18.002492], [0.31, 2.298311, 24.369589], [-1.533171, 3.362466, 22.932041], [5.839513, 1.234156, 21.494492], [3.996343, 2.298311, 24.369589], [2.153171, 3.362466, 22.932041], [2.153171, 1.234156, 21.494492], [-1.533171, 5.490777, 24.369589], [0.31, 0.17, 22.932041], [3.996342, 4.426622, 21.494492], [2.153171, 5.490777, 24.369589], [3.996342, 0.17, 22.932041], [0.31, 4.426622, 21.494492]]}, "relaxed": {"symbols": ["Ge", "Te", "Te", "Bi", "Bi", "Te", "Te", "Ge", "Te", "Te", "Bi", "Bi", "Te", "Te", "Ge", "Te", "Te", "Bi", "Bi", "Te", "Te", "S", "Hf", "S", "S", "Hf", "S", "S", "Hf", "S", "S", "Hf", "S"], "cell": [[7.372685, 0.0, 0.0], [-3.686342, 6.384933, 0.0], [0.0, 0.0, 31.413682]], "positions": [[0.001833, 4.256834, 12.549918], [2.458365, 4.256847, 10.893455], [1.230655, 2.129579, 14.203673], [1.229109, 2.127628, 8.770539], [2.465712, 4.256998, 16.330496], [0.000914, 4.256434, 7.001814], [-0.005397, 4.252376, 18.08416], [0.000295, -0.000149, 12.54201], [2.458296, -0.000426, 10.893671], [4.915814, 4.257619, 14.205316], [4.915823, 4.256786, 8.770211], [2.453792, 0.005418, 16.329668], [0.000443, 6e-06, 7.0], [0.001632, 0.002291, 18.111865], [3.686249, 2.12773, 12.549462], [-1.227497, 2.128356, 10.892807], [4.915252, -0.002421, 14.20353], [4.916574, 0.000136, 8.770471], [-1.231258, 2.121507, 16.328466], [3.687464, 2.128189, 7.001709], [3.692001, 2.12954, 18.111364], [0.308396, 2.295789, 24.405138], [-1.536314, 3.361761, 22.997741], [5.834334, 1.237027, 21.576465], [3.994591, 2.299839, 24.413682], [2.154951, 3.360577, 22.996839], [2.151947, 1.232504, 21.578173], [-1.538411, 5.493541, 24.405922], [0.308624, 0.170037, 22.994845], [3.995194, 4.421858, 21.577104], [2.155708, 5.494397, 24.40575], [3.996297, 0.173228, 22.998057], [0.31009, 4.427364, 21.60436]]}}, "notes_on_the_results": {"warnings": ["One barrier is too near zero for this method to settle the type of alignment."]}, "run_times": ["HSE06 bands of a free sheet in our DFT code, on 12×12 k-points (7 atoms): 44 s on 16 vCPUs (Intel Xeon).", "HSE06 bands of a free sheet with spin–orbit coupling in our DFT code, on 12×12 k-points (7 atoms): 2,138 s on 16 vCPUs (Intel Xeon).", "r²SCAN bands of a free sheet with spin–orbit coupling in our DFT code, on 24×24 k-points (7 atoms): 29 s on 16 vCPUs (Intel Xeon).", "single point in r²SCAN+rVV10, in our DFT code, 3 runs (12 to 33 atoms): 20 to 40 s each on 8 vCPUs (AMD EPYC, Intel Xeon)."]}